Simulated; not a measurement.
{"formula": "CsZn4As3", "space_group": "P4/mmm", "property": "relaxed structure and formation energy", "method": {"name": "r²SCAN", "program": "dft", "known_error": "On compounds other than oxides and halides in our tests, it missed measured formation enthalpies by 0.06 eV per atom and volumes by 1.6% on average. Its competing phases and elements may have used any of our builds. Put on one zero, their energies agreed within 0.13 meV per atom in nine of ten, but about one magnetic run in fifty ended in another state."}, "notes": ["A learned potential took the relaxation's first steps, and DFT finished it. No distortion of lower symmetry was looked for, except any that an order of spins or orbitals brings, so the crystal may be unstable against one.", "The hull is built from a list of measured and predicted phases of these elements, in the same method. Most of those were relaxed by a learned potential and then loosely by DFT, which in a few left the potential's cell as it was.", "A label such as As1 counts that element's sites, in the structure's order.", "The formation energy is relative to bcc Cs, hcp Zn and black As (not its usual form)."], "caution": "Some of these results are doubtful; see the notes after them.", "values": {"formation_energy_eV_per_atom": -0.407, "energy_above_hull_meV_per_atom": 0, "cohesive_energy_eV_per_atom": 2.3, "band_gap_eV": 0.2, "gap_is_direct": true, "least_direct_gap_eV": 0.2, "density_g_per_cm3": 5.52, "volume_Å3_per_atom": 23.29, "magnetic_order": "none", "dimensions_of_bonding": 3, "is_polar": false, "nearest_neighbours_Å": {"Zn–As": 2.49, "Cs–As": 3.78}, "neighbours": {"Cs": "8 As at 3.78 Å [CsAs₈ cube]", "Zn": "4 As (2 at 2.49 and 2 at 2.65 Å) and 4 Zn at 2.95 Å [ZnAs₄ tetrahedron, angles 104 to 114°]", "As1": "8 Zn at 2.65 Å", "As2": "4 Zn at 2.49 Å and 4 Cs at 3.78 Å"}, "lowest_mixture_of_other_formulas": [{"formula": "Cs2Zn5As4", "space_group": "Cmcm", "share_of_atoms": 0.688, "formation_energy_eV_per_atom": -0.421, "structure_is_by_analogy": true}, {"formula": "Zn3As2", "space_group": "I4_1/acd", "share_of_atoms": 0.312, "formation_energy_eV_per_atom": -0.221, "structure_is_from": "the Materials Project"}], "energy_above_that_mixture_meV_per_atom": -49}, "measured": ["Measured at 200 K: a = 4.179 Å and c = 10.571 Å (He et al., Inorganic Chemistry, 2011; COD 4326066). The relaxed volume is 0.9% larger. In the measured cell, the relaxed fractional coordinates put every atom within 0.05 Å of its measured place.", "Measured: volume 23.08 Å³/atom (200 K, diffraction)."], "structure": {"cell": {"a": 4.171, "c": 10.708}, "sites": [["Cs", "1a", 0, 0, 0], ["Zn", "4i", 0, 0.5, 0.3473], ["As", "1b", 0, 0, 0.5], ["As", "2h", 0.5, 0.5, 0.2206]], "relaxed_in": "r²SCAN", "before_relaxation": {"source": "a measured one from the Crystallography Open Database", "space_group": "P4/mmm", "cell": {"a": 4.179, "c": 10.571}, "sites": [["Cs", "1a", 0, 0, 0], ["Zn", "4i", 0, 0.5, 0.3451], ["As", "1b", 0, 0, 0.5], ["As", "2h", 0.5, 0.5, 0.2163]]}}, "notes_on_the_results": {"notes": ["With a gap as narrow as this crystal's, r²SCAN can put the wrong valley lowest, as it does in Ge.", "Through its 4 As, Zn shares edges with 5 Zn, and corners with 10 Zn (Zn–As–Zn 104 to 180°). That count leaves out Cs.", "Learned potentials relaxed some other structures of this formula and put them higher, and DFT didn't calculate them, so one may still be lower. The nearest is in space group R-3m, and is estimated to lie about 35 meV per atom higher.", "The relaxed crystal is itself among the listed phases, one from the Materials Project, and the Materials Project or the COD lists a sample in its space group.", "No moments survive from a start with parallel spins.", "The band gap is direct, at Γ.", "In r²SCAN, a gap as narrow as this crystal's is often half the real one, or less."]}, "run_times": {"relaxation_and_ground_state": ["r²SCAN single point, 5 runs (8 atoms): from 6 s (72 k-points, light settings) to 10 s (196 k-points) on 4 vCPUs (AMD EPYC), summing to 43 s.", "r²SCAN relaxation (8 atoms, 100 k-points, 6 steps): 11 s on 4 vCPUs (AMD EPYC).", "r²SCAN single point with band energies, 6 runs (8 atoms, 128 k-points): from 7 s (bands at 4 k-points) to 14 s (bands at 85 k-points) on 4 vCPUs (AMD EPYC), summing to 50 s.", "Together these used 6.9 vCPU-minutes."]}}